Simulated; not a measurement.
{"formula": "YPdSn3", "space_group": "Cmmm", "property": "Bader charges", "method": {"name": "r²SCAN, with Bader's analysis of the density", "program": "our DFT code", "known_error": "In our tests on over 100 crystals, our DFT code's and VASP's mean charges of an element differed by 0.01 e in the median, and by about 0.3 e at most, in perchlorates, where our DFT code's match a calculation with all the electrons."}, "notes": ["Sites are numbered by element in the order of the structure's list, and are given only where an element's atoms differ by 0.05 e or more.", "A Bader charge is not an oxidation state: in a salt it's usually smaller, and in an alloy it also counts how the atoms share the space.", "Our own script averages the atoms' charges, and gives any maximum of the density on a bond between two like atoms of a non-metal or metalloid to those atoms.", "Electrons between the atoms, as in an electride, count as an atom's unless the density has a maximum there.", "The values leave out spin–orbit coupling.", "The remaining notes are on the crystal's structure and ground state.", "r²SCAN puts grey tin, the reference for Sn, about 0.1 eV per atom too far below white tin, the metal (against the real difference in Mehl et al., arXiv:2010.07168). So a metal's formation energy can be about 0.1 eV too high for each Sn atom, as our fit to measured intermetallics also finds, with a wide scatter. That changes its energy above the hull only where elemental Sn is a competing phase."], "structure": {"cell": {"a": 4.544, "b": 24.497, "c": 4.439}, "sites": [["Y", "4i", 0, 0.1668, 0], ["Pd", "4j", 0, 0.3855, 0.5], ["Sn", "4i", 0, 0.4422, 0], ["Sn", "4j", 0, 0.0586, 0.5], ["Sn", "4j", 0, 0.2821, 0.5]], "relaxed_in": "r²SCAN", "starting_structure": "a guess, made by putting other elements into a known structure and scaling its cell"}, "values": {"mean_charges_e": {"Y": 1.68, "Pd": -1.09, "Sn": -0.2}, "charges_of_unlike_sites_e": {"Sn1": 0.09, "Sn2": 0.03, "Sn3": -0.71}, "mean_basin_volumes_Å3": {"Y": 18.6, "Pd": 22.9, "Sn": 27.4}}, "ground_state": {"method": "r²SCAN", "program": "our DFT code", "energy_above_hull_meV_per_atom": 60, "magnetic_order": "none"}, "run_times": {"this_property": ["Our DFT code, r²SCAN single point with Bader charges (10 atoms, 336 k-points): 86 s on 4 vCPUs (Intel Xeon)."]}}